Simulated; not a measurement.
{"formula": "Mg3In2F8", "space_group": "C2/m", "property": "one free layer's structure and bands, and the energy to peel it off the crystal", "method": {"name": "r²SCAN+rVV10, with HSE06 for the gap that is marked so", "program": "dft", "known_error": "In our tests its exfoliation energies lay within the wide scatter of measurements for three crystals and 35% under the one measurement for a fourth, the gaps of 11 monolayers were on average a fifth narrower than tunnelling spectra give on a substrate (which itself narrows them), and the ionisation energies of three dichalcogenides were within 0.15 eV of the usual values on a substrate, so that with the narrow gaps their affinities came out 0.4 to 0.6 eV too large, while wide-gap BN's ionisation energy was 1.5 eV too small. Those tests were all without HSE06."}, "notes": ["X lies along the layer's a, and Y along its b.", "The layer's values leave out spin–orbit coupling.", "The layer was relaxed with about 14 Å of vacuum between its images, keeping its symmetry, and wasn't tested for distortions or unstable vibrations. Its cell is converged to about 0.3% by its stress, with any steps made between relaxations in fixed cells.", "The space group and the ground state are the bulk crystal's, as are the sizes of the errors in the later notes, though their warnings about the method hold for the layer too.", "The remaining notes are on the crystal's structure and ground state.", "The gap of a halide in r²SCAN+rVV10 is typically 25 to 35% too narrow, by our tests."], "caution": "Some of these results are doubtful; see the notes after them.", "values": {"exfoliation_energy_meV_per_Å2": 11.7, "exfoliation_energy_meV_per_atom": 28, "layer_band_gap_eV": 4.46, "layer_gap_is_direct": false, "layer_least_direct_gap_eV": 4.56, "layer_valence_top_at": "S", "layer_conduction_bottom_at": "X", "layer_band_gap_hse06_eV": 4.9, "layer_ionisation_energy_eV": 6.26, "layer_electron_affinity_eV": 1.8, "layer_magnetic_order": "none", "layer_thickness_between_outermost_nuclei_Å": 5.1, "layer_strain_when_freed_percent": {"least": 0.1, "greatest": 0.2}, "layer_spacing_in_the_crystal_Å": 6.82, "shortest_contact_between_layers_Å": 3.46}, "structure": {"free_layer": {"layer_group_in_its_standard_setting": "p2/m11", "cell": {"a": 5.172, "b": 5.981, "gamma": 90.0}, "columns": ["element", "x", "y", "height_Å"], "atoms": [["Mg", 0.0, 0.5, 0.0], ["Mg", 0.5, 0.2447, 0.0], ["Mg", 0.5, 0.7553, 0.0], ["In", 0.9923, 0.0, -2.551], ["In", 0.0077, 0.0, 2.551], ["F", 0.3615, 0.0, -1.105], ["F", 0.8259, 0.2611, -1.036], ["F", 0.8259, 0.7389, -1.036], ["F", 0.3317, 0.5, -0.972], ["F", 0.6683, 0.5, 0.972], ["F", 0.1741, 0.2611, 1.036], ["F", 0.1741, 0.7389, 1.036], ["F", 0.6385, 0.0, 1.105]], "relaxed_in": "r²SCAN+rVV10"}, "bulk_crystal": {"cell": {"a": 14.447, "b": 5.971, "c": 5.167, "beta": 109.3}, "sites": [["Mg", "2a", 0, 0, 0], ["Mg", "4h", 0, 0.2558, 0.5], ["In", "4i", 0.3115, 0, 0.8328], ["F", "4i", 0.071, 0, 0.3971], ["F", "4i", 0.4184, 0, 0.5617], ["F", "8j", 0.076, 0.2389, 0.8963]], "relaxed_in": "r²SCAN+rVV10", "starting_structure": "a calculated one from the Alexandria database"}}, "ground_state": {"method": "r²SCAN+rVV10", "program": "dft", "energy_above_hull_meV_per_atom": 83, "magnetic_order": "none"}, "notes_on_the_results": {"notes": ["Where the edges lie is less sure than the gap, since other valleys may come close.", "In HSE06, by the DFT code, at the same positions and without spin–orbit coupling, the layer's gap is 4.90 eV, indirect by 0.11 eV. The crystal's gap in HSE06 is 3.41 eV.", "The shortest contact between the crystal's layers is In–F, which may be partly a chemical bond, unlike those in the van der Waals crystals of our tests."]}, "run_times": {"this_property": ["r²SCAN+rVV10 single point, 4 runs (13 atoms): from 10 s (80 k-points) to 15 s (20 k-points, cell with vacuum) on 4 vCPUs (AMD EPYC), summing to 49 s.", "r²SCAN+rVV10 single point (13 atoms, 80 k-points): 9 s on 16 vCPUs (AMD EPYC).", "r²SCAN+rVV10 relaxation in a fixed cell, 4 runs (13 atoms, 20 k-points, cell with vacuum): from 6 s (3 steps) to 11 s (4 steps) on 16 vCPUs (AMD EPYC), summing to 34 s.", "r²SCAN+rVV10 single point with band energies, 2 runs (13 atoms, 20 k-points, cell with vacuum): 9 s (bands at 22 k-points) and 14 s (bands at 54 k-points) on 16 vCPUs (AMD EPYC).", "HSE06 single point with band energies, 2 runs (13 atoms): 22 s (12 k-points, bands at 4 k-points, cell with vacuum) and 22 s (48 k-points, bands at 3 k-points) on 16 vCPUs (AMD EPYC).", "Together these used 33 vCPU-minutes."]}}